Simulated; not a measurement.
{"series": "Ions by the loss of Cl from CClX, in the gas", "what_changes": "the ligand X", "about": "These values are gathered from the members' own records, and the series may have further members that aren't given here. A pair of members is compared in the methods that have both. The methods disagree on it if two put it in opposite orders, each by more than any stated margin, and it's otherwise too close to tell if one is within that margin. Signs are counted likewise. A percentage is null where the mean size is within the margin. Agreement between methods doesn't show that they're right.", "quantities": [{"quantity": "the threshold at 0 K of dissociative attachment, with the electron on what is lost, in eV", "methods_and_checks": ["A threshold is the least energy that an electron has to bring for the parts at rest, with no barrier or resonance calculated, and a negative one means that the step gives out energy. Single points in PySCF, in a triple-zeta basis with diffuse functions (quadruple zeta for CCSD(T)), on ωB97X-D3(BJ) structures, with a shared spin–orbit shift and, unless the value is vertical, zero-point energy. A member may never have been made. Each ion has the lowest form that any start reached. Other isomers weren't searched for, and may lie lower. Thresholds of attachment aren't checked against measurements."], "members": [{"member": "e⁻ + CHCl → CH + Cl⁻ (X = H)", "note": "The methods disagree on the spin of CHCl: the triplet is lower in PBE0-D3(BJ), by up to 0.04 eV. The relaxed CHCl is taken as the singlet in every method. In the reference determinant of CCSD(T), CHCl is a mixture of spins (⟨S²⟩ is 0.42, against 0.00 for a pure singlet), which makes CCSD(T) less sure.", "ωB97M-V": 0.51, "PBE0-D3(BJ)": 0.6, "r²SCAN-D4": 0.75, "B2GP-PLYP-D3(BJ)": 0.41, "CCSD(T)": 0.42}, {"member": "e⁻ + CFCl → CF + Cl⁻ (X = F)", "ωB97M-V": -0.12, "PBE0-D3(BJ)": -0.06, "r²SCAN-D4": -0.08, "B2GP-PLYP-D3(BJ)": -0.23, "CCSD(T)": -0.15}, {"member": "e⁻ + CCl2 → CCl + Cl⁻ (X = Cl)", "ωB97M-V": -0.23, "PBE0-D3(BJ)": -0.16, "r²SCAN-D4": -0.22, "B2GP-PLYP-D3(BJ)": -0.3, "CCSD(T)": -0.26}, {"member": "e⁻ + CClBr → CBr + Cl⁻ (X = Br)", "ωB97M-V": -0.16, "PBE0-D3(BJ)": -0.09, "r²SCAN-D4": -0.15, "B2GP-PLYP-D3(BJ)": -0.22, "CCSD(T)": -0.19}, {"member": "e⁻ + CClI → CI + Cl⁻ (X = I)", "ωB97M-V": -0.13, "PBE0-D3(BJ)": -0.07, "r²SCAN-D4": -0.13, "B2GP-PLYP-D3(BJ)": -0.19, "CCSD(T)": -0.2}], "agreement": {"margin": 0.05, "all methods": {"on_each_member's_sign": {"agree": 5, "disagree": 0}, "on_each_pair's_order": {"agree": 7, "disagree": 0, "too_close_to_tell": 3}}, "PBE0-D3(BJ) against ωB97M-V": {"on_each_member's_sign": {"agree": 5, "disagree": 0}, "on_each_pair's_order": {"agree": 7, "disagree": 0, "too_close_to_tell": 3}, "mean_difference": 0.07, "mean_absolute_difference_as_percent_of_the_mean_size": 30.4, "mean_absolute_difference_in_changes_between_members_as_percent_of_their_mean_size": 4.6}, "r²SCAN-D4 against ωB97M-V": {"on_each_member's_sign": {"agree": 5, "disagree": 0}, "on_each_pair's_order": {"agree": 7, "disagree": 0, "too_close_to_tell": 3}, "mean_difference": 0.06, "mean_absolute_difference_as_percent_of_the_mean_size": 26.1, "mean_absolute_difference_in_changes_between_members_as_percent_of_their_mean_size": 33.6}, "B2GP-PLYP-D3(BJ) against ωB97M-V": {"on_each_member's_sign": {"agree": 5, "disagree": 0}, "on_each_pair's_order": {"agree": 7, "disagree": 0, "too_close_to_tell": 3}, "mean_difference": -0.08, "mean_absolute_difference_as_percent_of_the_mean_size": 34.8, "mean_absolute_difference_in_changes_between_members_as_percent_of_their_mean_size": 9.2}, "CCSD(T) against ωB97M-V": {"on_each_member's_sign": {"agree": 5, "disagree": 0}, "on_each_pair's_order": {"agree": 7, "disagree": 0, "too_close_to_tell": 3}, "mean_difference": -0.05, "mean_absolute_difference_as_percent_of_the_mean_size": 21.7, "mean_absolute_difference_in_changes_between_members_as_percent_of_their_mean_size": 10.5}}}, {"quantity": "the threshold at 0 K of dissociative ionisation, in eV", "methods_and_checks": ["A threshold is the least energy that an electron has to bring for the parts at rest, with no barrier or resonance calculated, and a negative one means that the step gives out energy. Single points in PySCF, in a triple-zeta basis with diffuse functions (quadruple zeta for CCSD(T)), on ωB97X-D3(BJ) structures, with a shared spin–orbit shift and, unless the value is vertical, zero-point energy. A member may never have been made. Each ion has the lowest form that any start reached. Other isomers weren't searched for, and may lie lower. The check that follows covers only the members that are marked as within it. On 16 measured thresholds of dissociative ionisation (of halomethanes, three hydrides and three carbonyls), ωB97M-V is off by a mean of 0.25 eV (2.1%), which passes the limit of 3% that was set beforehand, as do its trends."], "members": [{"member": "e⁻ + CHCl → CH⁺ + Cl + 2 e⁻ (X = H)", "note": "It's within the check. The methods disagree on the spin of CHCl: the triplet is lower in PBE0-D3(BJ), by up to 0.04 eV. The relaxed CHCl is taken as the singlet in every method. In the reference determinant of CCSD(T), CHCl is a mixture of spins (⟨S²⟩ is 0.42, against 0.00 for a pure singlet), which makes CCSD(T) less sure.", "ωB97M-V": 14.77, "PBE0-D3(BJ)": 15.11, "r²SCAN-D4": 15.27, "B2GP-PLYP-D3(BJ)": 14.7, "CCSD(T)": 14.53}, {"member": "e⁻ + CFCl → CF⁺ + Cl + 2 e⁻ (X = F)", "note": "It's within the check.", "ωB97M-V": 12.57, "PBE0-D3(BJ)": 12.85, "r²SCAN-D4": 12.94, "B2GP-PLYP-D3(BJ)": 12.51, "CCSD(T)": 12.44}, {"member": "e⁻ + CCl2 → CCl⁺ + Cl + 2 e⁻ (X = Cl)", "note": "It's within the check.", "ωB97M-V": 12.14, "PBE0-D3(BJ)": 12.43, "r²SCAN-D4": 12.45, "B2GP-PLYP-D3(BJ)": 12.1, "CCSD(T)": 12.05}, {"member": "e⁻ + CClBr → CBr⁺ + Cl + 2 e⁻ (X = Br)", "note": "It's within the check.", "ωB97M-V": 12.11, "PBE0-D3(BJ)": 12.34, "r²SCAN-D4": 12.36, "B2GP-PLYP-D3(BJ)": 12.01, "CCSD(T)": 11.96}, {"member": "e⁻ + CClI → CI⁺ + Cl + 2 e⁻ (X = I)", "note": "It's within the check.", "ωB97M-V": 12.01, "PBE0-D3(BJ)": 12.17, "r²SCAN-D4": 12.16, "B2GP-PLYP-D3(BJ)": 11.79, "CCSD(T)": 11.71}], "agreement": {"margin": 0.05, "all methods": {"on_each_member's_sign": {"agree": 5, "disagree": 0}, "on_each_pair's_order": {"agree": 9, "disagree": 0, "too_close_to_tell": 1}}, "PBE0-D3(BJ) against ωB97M-V": {"on_each_member's_sign": {"agree": 5, "disagree": 0}, "on_each_pair's_order": {"agree": 9, "disagree": 0, "too_close_to_tell": 1}, "mean_difference": 0.26, "mean_absolute_difference_as_percent_of_the_mean_size": 2.0, "mean_absolute_difference_in_changes_between_members_as_percent_of_their_mean_size": 7.0}, "r²SCAN-D4 against ωB97M-V": {"on_each_member's_sign": {"agree": 5, "disagree": 0}, "on_each_pair's_order": {"agree": 9, "disagree": 0, "too_close_to_tell": 1}, "mean_difference": 0.316, "mean_absolute_difference_as_percent_of_the_mean_size": 2.5, "mean_absolute_difference_in_changes_between_members_as_percent_of_their_mean_size": 13.7}, "B2GP-PLYP-D3(BJ) against ωB97M-V": {"on_each_member's_sign": {"agree": 5, "disagree": 0}, "on_each_pair's_order": {"agree": 9, "disagree": 0, "too_close_to_tell": 1}, "mean_difference": -0.098, "mean_absolute_difference_as_percent_of_the_mean_size": 0.8, "mean_absolute_difference_in_changes_between_members_as_percent_of_their_mean_size": 6.7}, "CCSD(T) against ωB97M-V": {"on_each_member's_sign": {"agree": 5, "disagree": 0}, "on_each_pair's_order": {"agree": 9, "disagree": 0, "too_close_to_tell": 1}, "mean_difference": -0.182, "mean_absolute_difference_as_percent_of_the_mean_size": 1.4, "mean_absolute_difference_in_changes_between_members_as_percent_of_their_mean_size": 8.9}}}, {"quantity": "the threshold at 0 K of dissociative attachment, with the electron on what remains, in eV", "methods_and_checks": ["A threshold is the least energy that an electron has to bring for the parts at rest, with no barrier or resonance calculated, and a negative one means that the step gives out energy. Single points in PySCF, in a triple-zeta basis with diffuse functions (quadruple zeta for CCSD(T)), on ωB97X-D3(BJ) structures, with a shared spin–orbit shift and, unless the value is vertical, zero-point energy. A member may never have been made. Each ion has the lowest form that any start reached. Other isomers weren't searched for, and may lie lower. Thresholds of attachment aren't checked against measurements."], "members": [{"member": "e⁻ + CHCl → CH⁻ + Cl (X = H)", "note": "The methods disagree on the spin of CHCl: the triplet is lower in PBE0-D3(BJ), by up to 0.04 eV. The relaxed CHCl is taken as the singlet in every method. In the reference determinant of CCSD(T), CHCl is a mixture of spins (⟨S²⟩ is 0.42, against 0.00 for a pure singlet), which makes CCSD(T) less sure.", "ωB97M-V": 2.86, "PBE0-D3(BJ)": 2.73, "r²SCAN-D4": 2.79, "B2GP-PLYP-D3(BJ)": 2.73, "CCSD(T)": 2.75}, {"member": "e⁻ + CFCl → CF⁻ + Cl (X = F)", "ωB97M-V": 3.01, "PBE0-D3(BJ)": 2.88, "r²SCAN-D4": 2.8, "B2GP-PLYP-D3(BJ)": 2.83, "CCSD(T)": 2.95}, {"member": "e⁻ + CCl2 → CCl⁻ + Cl (X = Cl)", "ωB97M-V": 2.19, "PBE0-D3(BJ)": 2.08, "r²SCAN-D4": 1.99, "B2GP-PLYP-D3(BJ)": 2.03, "CCSD(T)": 2.1}, {"member": "e⁻ + CClBr → CBr⁻ + Cl (X = Br)", "ωB97M-V": 1.97, "PBE0-D3(BJ)": 1.88, "r²SCAN-D4": 1.8, "B2GP-PLYP-D3(BJ)": 1.82, "CCSD(T)": 1.88}, {"member": "e⁻ + CClI → CI⁻ + Cl (X = I)", "ωB97M-V": 1.7, "PBE0-D3(BJ)": 1.64, "r²SCAN-D4": 1.57, "B2GP-PLYP-D3(BJ)": 1.61, "CCSD(T)": 1.63}], "agreement": {"margin": 0.05, "all methods": {"on_each_member's_sign": {"agree": 5, "disagree": 0}, "on_each_pair's_order": {"agree": 9, "disagree": 0, "too_close_to_tell": 1}}, "PBE0-D3(BJ) against ωB97M-V": {"on_each_member's_sign": {"agree": 5, "disagree": 0}, "on_each_pair's_order": {"agree": 10, "disagree": 0}, "mean_difference": -0.104, "mean_absolute_difference_as_percent_of_the_mean_size": 4.4, "mean_absolute_difference_in_changes_between_members_as_percent_of_their_mean_size": 5.1}, "r²SCAN-D4 against ωB97M-V": {"on_each_member's_sign": {"agree": 5, "disagree": 0}, "on_each_pair's_order": {"agree": 9, "disagree": 0, "too_close_to_tell": 1}, "mean_difference": -0.156, "mean_absolute_difference_as_percent_of_the_mean_size": 6.6, "mean_absolute_difference_in_changes_between_members_as_percent_of_their_mean_size": 10.0}, "B2GP-PLYP-D3(BJ) against ωB97M-V": {"on_each_member's_sign": {"agree": 5, "disagree": 0}, "on_each_pair's_order": {"agree": 10, "disagree": 0}, "mean_difference": -0.142, "mean_absolute_difference_as_percent_of_the_mean_size": 6.1, "mean_absolute_difference_in_changes_between_members_as_percent_of_their_mean_size": 6.0}, "CCSD(T) against ωB97M-V": {"on_each_member's_sign": {"agree": 5, "disagree": 0}, "on_each_pair's_order": {"agree": 10, "disagree": 0}, "mean_difference": -0.084, "mean_absolute_difference_as_percent_of_the_mean_size": 3.6, "mean_absolute_difference_in_changes_between_members_as_percent_of_their_mean_size": 3.4}}}]}